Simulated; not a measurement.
{"formula": "Ba2PtAg3In4", "space_group": "P-4m2", "property": "optical response and colour of a metal", "method": {"name": "r²SCAN", "program": "dft", "known_error": "In our tests on 21 metals, its reflectance near 633 nm missed the measured one by 4 percentage points in the median, but by 19 to 28 in copper, TiN and AuAl₂, and in an earlier test by 38 in VN."}, "notes": ["The spectrum is that of independent particles, without local fields or spin–orbit coupling. The free electrons' damping isn't calculated, but taken as 0.1 eV. The transitions between bands are smeared by 0.1 eV, and their lifetimes, which would smooth peaks and dips, are left out.", "A reflectance is a flat surface's at normal incidence, and the colour is that of its mirror reflection in daylight. They and ε are means over polarisations. The film is free-standing and has that mean ε, and the sunlight is AM1.5G. The sphere is far smaller than the wavelength, and a value for a range is a mean over photon energy.", "r²SCAN puts the filled d bands of Ag too high, so any transitions from them begin too low, in a true metal by some tenths of an eV.", "The lowest plasmon is taken as the first energy at which ε₁ rises through zero with an ε₂ under 2, or under 5 if that zero is sharp. The strongest peak of energy loss can lie far higher. Over 8 eV ε₁ often grazes zero, so the plasmon can be many eV wide, and another zero could have counted. Its energy hasn't been tested against measurement."], "values": {"unscreened_plasma_energy_of_free_electrons_eV": 4.45, "least_unscreened_plasma_energy_over_polarisations_eV": 3.39, "polarisation_of_plasmon_and_onset": "across c", "lowest_plasmon_eV": 9.53, "interband_onset_eV": null, "reflectance_percent": {"450 nm": 54, "550 nm": 65, "633 nm": 68, "650 nm": 69}, "permittivity_at_633_nm": {"ε1": -11, "ε2": 11}, "interband_ε2": {"0.5 eV": 67, "0.75 eV": 45, "1 eV": 33, "1.25 eV": 30, "1.5 eV": 22, "2 eV": 11, "3 eV": 4.4, "5 eV": 4.5}, "plasmonic_quality_−ε1/ε2_at_633_nm": 0.98, "colour_CIELAB": {"L*": 85, "a*": -1, "b*": 10, "C*": 10}, "sunlight_absorbed_by_an_opaque_piece_percent": 33, "daylight_through_a_10_nm_film_percent": 38, "width_of_hyperbolic_range_eV": 0.0, "absorption_of_a_small_sphere_in_water_um2_per_um3": {"400 to 700 nm": 31, "700 to 1350 nm": 4.7}, "mean_interband_ε2_from_800_to_2500_nm": 37}, "structure": {"cell": {"a": 4.84, "c": 11.299}, "sites": [["Ba", "2g", 0, 0.5, 0.2385], ["Pt", "1a", 0, 0, 0], ["Ag", "1b", 0.5, 0.5, 0], ["Ag", "2g", 0, 0.5, 0.6375], ["In", "1c", 0.5, 0.5, 0.5], ["In", "1d", 0, 0, 0.5], ["In", "2g", 0, 0.5, 0.8881]], "relaxed_in": "r²SCAN", "starting_structure": "a calculated one from the Alexandria database"}, "ground_state": {"method": "r²SCAN", "program": "dft", "energy_above_hull_meV_per_atom": 56, "magnetic_order": "none"}, "notes_on_the_results": {"notes": ["The free electrons' plasma energy is 4.45 eV (4.9 across c and 3.4 along c). The plasmon is given for light polarised across c, where the crystal conducts best. With the transitions between bands, the lowest plasmon lies at 9.53 eV, where that polarisation's ε₁ rises through zero and ε₂, with the free electrons' part, is 1.2.", "Up to 8 eV, the mean ε₂ of the transitions between bands has a local peak of 6.8 at 4.1 eV. For light polarised across c, the ε₂ of the transitions between bands is already over 1 at 0.3 eV, the lowest energy that is looked at, so no onset is given. A clear window, in which it stays under 1 just above the plasmon, is looked for only where the plasmon lies under 5 eV.", "At 633 nm, by axis, ε is −14 + 12i across c and −5.9 + 11i along c. Depending on the polarisation, it reflects 74% across c and 58% along c, a contrast of 16 points.", "Between 0.5 and 5 eV, a small sphere of it in water absorbs with its most prominent peak at 3.13 eV, where its cross-section for each volume is 62 μm² per μm³ and ε is −3.3 + 4.2i for the polarisation that absorbs most. By 5 eV that cross-section has risen further, to 92. The sphere's plasmon needs ε₁ near −3.5 and a small ε₂.", "From 2.78 eV to 4.08 eV, ε₁ is negative for one polarisation and positive for another. But to count as hyperbolic it has to be larger in size than ε₂ in both, and no such range is 0.05 eV wide. Within that stretch it comes nearest at 3.16 eV, where ε is −3.1 + 4.2i across c and 3.0 + 5.6i along c."]}, "run_times": {"this_property": ["r²SCAN single point with independent-particle optics (10 atoms, 256 k-points, 128-point k-mesh for the optics, 165 bands, k·p interpolation between the k-points): 2.5 min on 4 vCPUs (AMD EPYC)."]}}